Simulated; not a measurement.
{"formula": "YAgO", "space_group": "Cmce", "property": "band gap", "method": {"name": "HSE06, without phonons or spin–orbit coupling", "program": "dft", "known_error": "In our tests HSE06 closed several narrow gaps, of up to 0.3 eV, and an optical one of 0.75 eV. A zero can also be false where the real crystal has a lower symmetry."}, "notes": ["The calculation keeps the crystal's symmetry, so it could miss a gap that needs orbitals or charges to order, or atoms to pair."], "values": {"band_gap_eV": 0.0}, "structure": {"cell": {"a": 14.283, "b": 5.559, "c": 5.555}, "sites": [["Ag", "8f", 0, 0.1759, 0.1758], ["Y", "8d", 0.3245, 0, 0], ["O", "8e", 0.25, 0.2493, 0.25]], "relaxed_in": "r²SCAN", "starting_structure": "a calculated one from the Alexandria database"}, "ground_state": {"method": "r²SCAN", "program": "dft", "energy_above_hull_meV_per_atom": 60, "band_gap_eV": 0.0, "magnetic_order": "none"}, "run_times": {"this_property": ["HSE06 single point with band energies (12 atoms, 90 k-points, bands at 13 k-points): 42 s on 16 vCPUs (AMD EPYC).", "HSE06 single point (12 atoms, 90 k-points): 25 s on 16 vCPUs (AMD EPYC).", "Together these used 18 vCPU-minutes."]}}